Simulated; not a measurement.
{"formula": "Rb2GaSb2", "space_group": "Pnma", "property": "effective masses", "method": {"name": "r²SCAN+rVV10 without spin–orbit coupling or phonons, as the bare bands' conductivity masses, averaged over each edge's carriers at 300 K", "program": "The DFT code and BoltzTraP2 26.3.1", "known_error": "In our tests against HSE06 with spin–orbit coupling, r²SCAN's mean masses were 8% off for the electrons of 12 semiconductors and 13% off for the holes of nine, which were mostly too light."}, "notes": ["A carrier's mass is the harmonic mean over directions.", "The distance to the next band is the least at one k-point, among the states within 0.1 eV of the edge.", "Coordinates of k are in the reciprocal axes of the conventional cell.", "The remaining notes are on the crystal's structure and ground state.", "Without spin–orbit coupling, a narrow gap in r²SCAN+rVV10 of a compound of Sb, Te, Hg or Tl can be too wide as well as too narrow."], "structure": {"cell": {"a": 15.417, "b": 10.709, "c": 9.229}, "sites": [["Rb", "8d", 0.0192, 0.0337, 0.2205], ["Rb", "8d", 0.2278, 0.5345, 0.6102], ["Ga", "4c", 0.0921, 0.25, 0.6037], ["Ga", "4c", 0.3182, 0.25, 0.7797], ["Sb", "4c", 0.1537, 0.25, 0.8623], ["Sb", "4c", 0.1936, 0.25, 0.3833], ["Sb", "4c", 0.3619, 0.25, 0.5087], ["Sb", "4c", 0.434, 0.25, 0.986]], "relaxed_in": "r²SCAN+rVV10", "starting_structure": "a measured one from the Crystallography Open Database"}, "values": {"electron_mass_mₑ": 0.84, "electron_masses_by_direction_mₑ": {"along a": 0.43, "along b": 1.3, "along c": 2.0}, "electron_density_of_states_mass_mₑ": 1.4, "effective_density_of_conduction_states_at_300_K_per_cm3": 4.3e+19, "conduction_bottom_at": "near k = (0, 0, 0.17)", "distance_to_the_next_conduction_band_eV": 0.23, "hole_mass_mₑ": 2.2, "hole_masses_by_direction_mₑ": {"along a": 0.97, "along c": 4.4, "along b": 9.5}, "hole_density_of_states_mass_mₑ": 4.6, "effective_density_of_valence_states_at_300_K_per_cm3": 2.4e+20, "valence_top_at": "near k = (0, 0, 0.36)", "distance_to_the_next_valence_band_eV": 0.0}, "ground_state": {"method": "r²SCAN+rVV10", "program": "dft", "energy_above_hull_meV_per_atom": 0, "magnetic_order": "none"}, "run_times": {"this_property": ["r²SCAN+rVV10 single point with band energies, 7 runs (40 atoms, 8 k-points): from 9 s (bands at 2 k-points) to 9.5 min (bands at 320 k-points) on 16 vCPUs, summing to 23 min.", "BoltzTraP2, band interpolation and Boltzmann transport (40 atoms, 8 bands, 555 irreducible k-points): 4 s on 4 vCPUs (Intel Xeon).", "Together these used 6.1 vCPU-hours."]}}